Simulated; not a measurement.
{"formula": "SrY2O4", "space_group": "Fd-3m", "property": "band gap under pressure", "method": {"name": "r²SCAN, from cells of slightly less and more volume with the shape and atoms relaxed, at 0 K", "program": "dft", "known_error": "In our tests of r²SCAN on nine mostly stiff crystals without moments, the gap's dE/d ln V was on average 1.0 eV from the measured one and its dE/dP 7 meV per GPa, though a soft crystal's error per GPa can be many times that."}, "notes": ["The remaining notes are on the crystal's structure and ground state.", "The gap in r²SCAN is typically 20 to 30% too narrow, by our tests."], "values": {"gap_slope_with_pressure_meV_per_GPa": 39.7, "gap_slope_with_log_volume_eV": -4.62, "least_direct_gap_slope_with_log_volume_eV": -4.54, "hydrostatic_bulk_modulus_GPa": 116}, "structure": {"origin_choice": 2, "cell": {"a": 9.78}, "sites": [["Sr", "8a", 0.125, 0.125, 0.125], ["Y", "16d", 0.5, 0.5, 0.5], ["O", "32e", 0.2669, 0.2669, 0.2669]], "relaxed_in": "r²SCAN", "starting_structure": "a calculated one from the Open Quantum Materials Database"}, "ground_state": {"method": "r²SCAN", "program": "dft", "energy_above_hull_meV_per_atom": 26, "band_gap_eV": 4.34, "magnetic_order": "none"}, "notes_on_the_results": {"notes": ["With 2% less and more volume (steps of 0.02 in ln V), and the shape and atoms relaxed, the pressure changes by +2.43 and −2.23 GPa, which is a bulk modulus of 116 GPa.", "The r²SCAN gap changes by +92 meV when squeezed and by −93 meV when stretched, so dE/d ln V is −4.62 eV and dE/dP is 39.7 meV per GPa.", "The least direct gap changes by +90 meV when squeezed and by −92 meV when stretched, so its dE/d ln V is −4.54 eV and its dE/dP is 39.0 meV per GPa.", "The remaining notes are on the crystal's structure and ground state.", "The crystal lies 26 meV per atom above another structure of this formula, a measured one (COD 2002282) in space group Pnma."]}, "run_times": {"this_property": ["r²SCAN relaxation in a fixed cell, 3 runs (14 atoms, 6×6×6 k-mesh): from 7 s to 8 s (both of those: 3 steps) on 16 vCPUs (AMD EPYC), summing to 23 s.", "r²SCAN single point with band energies, 3 runs (14 atoms, 4×4×4 k-mesh, bands at 22 k-points): 11 to 12 s each on 4 vCPUs (AMD EPYC), summing to 34 s.", "Together these used 8.4 vCPU-minutes."]}}